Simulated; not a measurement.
{"material": "amorphous Ho₀.₆Dy₀.₄O₁.₅ on GaN", "family": "amorphous insulators on GaN and silicon carbide", "design": {"channel": "GaN", "host": "Ho", "guest": "Dy", "share": 0.4, "nitrogen": 0}, "what": "one periodic stack of partly crystallised Ho₀.₆Dy₀.₄O₁.₅ and GaN(0001), with two interfaces", "formula": "Dy16Ga120Ho24H18N120O69", "method": "Quenched from the melt with the learned potential PET-MAD, and partly relaxed in r²SCAN (our DFT code) with the channel's inner planes held. The barriers use this stack's line-up, HSE06 edges for the channel, and dielectric-dependent PBE0 edges for the vibrating glass. The channel is two mirrored halves, whose backs are capped with hydrogen and face each other across a gap.", "check_against_measurements": {"summary": "Barriers for holes were compared with 18 photoemission values from three groups, mostly of simple oxides on GaN. A change of insulator within one group's values was 0.63 eV off, against 1.03 eV for predicting no change, but among the metal oxides alone it was hardly better than predicting no change. Barriers for electrons failed the same check (1.6 eV off, no better than no change), and oxynitrides, the interface's own dipole and the other properties are unchecked.", "properties": {"barrier for holes": {"bar": "missed, with an error in a change of 0.63 eV, where 0.5 was allowed and predicting no change gives 1.03", "least_change_taken_as_resolved": "0.65 eV"}}, "failed": {"barrier for electrons": "an error in a change of 1.63 eV, against a bar of 0.50 and 1.60 for predicting no change"}}, "known_limit": "Against 12 measured cases on GaN and SiC, ten of this method's conduction edges were within about 0.8 eV, as often high as low. MgO's was about 3 eV too low, and that of an oxide of Al and Ti 1.5 eV too high. So a change in the barrier for electrons between insulators was no better than predicting none. Where our DFT code holds a lanthanide's 4f shell in the core, it uses pslibrary's PAW files with an added f projector. That projector was set by agreement with VASP, so a repeat in VASP isn't wholly independent.", "caveats": ["The learned potential treated Dy as Y. DFT has Dy with its 4f shell in the core, so the edges leave out any 4f levels.", "The learned potential treated Ho as Y. DFT has Ho with its 4f shell in the core, so the edges leave out any 4f levels.", "By our own rule, a cell is partly crystallised if its cations' strongest Bragg peak is over half a perfect crystal's. Glassy ones have 0.15 to 0.4 of it, and some lie between.", "The hybrid's gaps of these glasses can miss those of real films by about 2 eV either way. Silica's is 9.9 eV against a measured 8.9 (Afanas'ev and Stesmans, 2000), and MgO's barriers on GaN are 2.3 eV for holes and 0.1 for electrons, against a measured 1.2 and 2.8 (Supardan and colleagues, 2019)."], "quench_ps": 13.8, "partly_crystallised": true, "strongest_bragg_peak_of_the_cations": 0.675, "barriers_ev": {"electrons": 0.736, "holes": 1.479}, "r2scan_gap_at_one_k_point_ev": 2.386, "largest_force_left_ev_angstrom": 0.035, "structure_from_learned_potential": {"lattice_angstrom": [[9.567, 5.524, 0.0], [-9.567, 5.524, 0.0], [0.0, 0.0, 45.649]], "sites_fractional": [["Ga", 0.9991, 0.5031, 0.6157], ["Ga", 0.159, 0.8307, 0.6133], ["Ga", 0.0038, 0.0074, 0.6166], ["Ga", 0.1667, 0.3369, 0.6151], ["Ga", 0.3331, 0.6726, 0.6148], ["Ga", 0.3353, 0.1579, 0.6147], ["Ga", 0.4972, 0.5015, 0.6156], ["Ga", 0.6674, 0.8358, 0.6142], ["Ga", 0.503, 0.9998, 0.6128], ["Ga", 0.6672, 0.3385, 0.6143], ["Ga", 0.8319, 0.6693, 0.6151], ["Ga", 0.8375, 0.1687, 0.6136], ["N", 0.165, 0.6672, 0.6001], ["N", 0.3322, 0.9941, 0.5997], ["N", 0.1718, 0.1706, 0.6017], ["N", 0.3327, 0.5037, 0.6012], ["N", 0.5014, 0.8337, 0.5996], ["N", 0.4971, 0.3329, 0.6013], ["N", 0.6642, 0.6655, 0.6009], ["N", 0.8358, 0.0018, 0.6004], ["N", 0.6691, 0.171, 0.6006], ["N", 0.8337, 0.5039, 0.6007], ["N", 0.9956, 0.8374, 0.6006], ["N", 0.0021, 0.3376, 0.6006], ["Ga", 0.1665, 0.6664, 0.5578], ["Ga", 0.333, 0.9991, 0.5573], ["Ga", 0.1671, 0.167, 0.5584], ["Ga", 0.3334, 0.5005, 0.5582], ["Ga", 0.5001, 0.8329, 0.5574], ["Ga", 0.4995, 0.3334, 0.5582], ["Ga", 0.6664, 0.6662, 0.5581], ["Ga", 0.834, 1.0, 0.5579], ["Ga", 0.6673, 0.1675, 0.5578], ["Ga", 0.8339, 0.5008, 0.558], ["Ga", 0.9989, 0.8341, 0.558], ["Ga", 0.0007, 0.3344, 0.5579], ["N", 0.0, 0.5, 0.5437], ["N", 0.1667, 0.8333, 0.5437], ["N", 0.0, 0.0, 0.5437], ["N", 0.1667, 0.3333, 0.5437], ["N", 0.3333, 0.6667, 0.5437], ["N", 0.3333, 0.1667, 0.5437], ["N", 0.5, 0.5, 0.5437], ["N", 0.6667, 0.8333, 0.5437], ["N", 0.5, 0.0, 0.5437], ["N", 0.6667, 0.3333, 0.5437], ["N", 0.8333, 0.6667, 0.5437], ["N", 0.8333, 0.1667, 0.5437], ["Ga", 0.0, 0.5, 0.5008], ["Ga", 0.1667, 0.8333, 0.5008], ["Ga", 0.0, 0.0, 0.5008], ["Ga", 0.1667, 0.3333, 0.5008], ["Ga", 0.3333, 0.6667, 0.5008], ["Ga", 0.3333, 0.1667, 0.5008], ["Ga", 0.5, 0.5, 0.5008], ["Ga", 0.6667, 0.8333, 0.5008], ["Ga", 0.5, 0.0, 0.5008], ["Ga", 0.6667, 0.3333, 0.5008], ["Ga", 0.8333, 0.6667, 0.5008], ["Ga", 0.8333, 0.1667, 0.5008], ["N", 0.1667, 0.6667, 0.4868], ["N", 0.3333, 1.0, 0.4868], ["N", 0.1667, 0.1667, 0.4868], ["N", 0.3333, 0.5, 0.4868], ["N", 0.5, 0.8333, 0.4868], ["N", 0.5, 0.3333, 0.4868], ["N", 0.6667, 0.6667, 0.4868], ["N", 0.8333, 1.0, 0.4868], ["N", 0.6667, 0.1667, 0.4868], ["N", 0.8333, 0.5, 0.4868], ["N", 0.0, 0.8333, 0.4868], ["N", 1.0, 0.3333, 0.4868], ["Ga", 0.1667, 0.6667, 0.444], ["Ga", 0.3333, 1.0, 0.444], ["Ga", 0.1667, 0.1667, 0.444], ["Ga", 0.3333, 0.5, 0.444], ["Ga", 0.5, 0.8333, 0.444], ["Ga", 0.5, 0.3333, 0.444], ["Ga", 0.6667, 0.6667, 0.444], ["Ga", 0.8333, 1.0, 0.444], ["Ga", 0.6667, 0.1667, 0.444], ["Ga", 0.8333, 0.5, 0.444], ["Ga", 0.0, 0.8333, 0.444], ["Ga", 1.0, 0.3333, 0.444], ["N", 0.0, 0.5, 0.4299], ["N", 0.1667, 0.8333, 0.4299], ["N", 0.0, 0.0, 0.4299], ["N", 0.1667, 0.3333, 0.4299], ["N", 0.3333, 0.6667, 0.4299], ["N", 0.3333, 0.1667, 0.4299], ["N", 0.5, 0.5, 0.4299], ["N", 0.6667, 0.8333, 0.4299], ["N", 0.5, 0.0, 0.4299], ["N", 0.6667, 0.3333, 0.4299], ["N", 0.8333, 0.6667, 0.4299], ["N", 0.8333, 0.1667, 0.4299], ["Ga", 0.0, 0.5, 0.3871], ["Ga", 0.1667, 0.8333, 0.3871], ["Ga", 0.0, 0.0, 0.3871], ["Ga", 0.1667, 0.3333, 0.3871], ["Ga", 0.3333, 0.6667, 0.3871], ["Ga", 0.3333, 0.1667, 0.3871], ["Ga", 0.5, 0.5, 0.3871], ["Ga", 0.6667, 0.8333, 0.3871], ["Ga", 0.5, 0.0, 0.3871], ["Ga", 0.6667, 0.3333, 0.3871], ["Ga", 0.8333, 0.6667, 0.3871], ["Ga", 0.8333, 0.1667, 0.3871], ["N", 0.1667, 0.6667, 0.373], ["N", 0.3333, 1.0, 0.373], ["N", 0.1667, 0.1667, 0.373], ["N", 0.3333, 0.5, 0.373], ["N", 0.5, 0.8333, 0.373], ["N", 0.5, 0.3333, 0.373], ["N", 0.6667, 0.6667, 0.373], ["N", 0.8333, 1.0, 0.373], ["N", 0.6667, 0.1667, 0.373], ["N", 0.8333, 0.5, 0.373], ["N", 0.0, 0.8333, 0.373], ["N", 1.0, 0.3333, 0.373], ["H", 0.3333, 1.0, 0.3507], ["H", 0.1667, 0.1667, 0.3507], ["H", 0.3333, 0.5, 0.3507], ["H", 0.5, 0.8333, 0.3507], ["H", 0.6667, 0.6667, 0.3507], ["H", 0.6667, 0.1667, 0.3507], ["H", 0.8333, 0.5, 0.3507], ["H", 0.0, 0.8333, 0.3507], ["H", 1.0, 0.3333, 0.3507], ["Ga", 0.0018, 0.4985, 0.9974], ["Ga", 0.1745, 0.8326, 0.0005], ["Ga", 0.0045, 0.9974, 0.0095], ["Ga", 0.1704, 0.3276, 0.9989], ["Ga", 0.3315, 0.6606, 0.0006], ["Ga", 0.341, 0.1585, 0.9999], ["Ga", 0.4964, 0.4938, 0.9989], ["Ga", 0.6672, 0.8272, 0.0024], ["Ga", 0.5059, 0.9924, 0.9984], ["Ga", 0.6695, 0.3347, 0.9971], ["Ga", 0.8351, 0.6661, 0.0003], ["Ga", 0.8387, 0.1611, 0.9982], ["N", 0.1652, 0.6621, 0.0141], ["N", 0.3408, 0.9952, 0.0148], ["N", 0.1736, 0.1635, 0.0144], ["N", 0.3326, 0.494, 0.0144], ["N", 0.5, 0.8265, 0.015], ["N", 0.5026, 0.33, 0.0134], ["N", 0.6656, 0.6587, 0.0145], ["N", 0.8366, 0.9973, 0.0153], ["N", 0.6716, 0.1658, 0.0118], ["N", 0.8365, 0.4989, 0.0131], ["N", 0.0044, 0.8301, 0.015], ["N", 0.0034, 0.3309, 0.0125], ["Ga", 0.1661, 0.6652, 0.0566], ["Ga", 0.3348, 0.9994, 0.0569], ["Ga", 0.1703, 0.1693, 0.0578], ["Ga", 0.3339, 0.4996, 0.0567], ["Ga", 0.4991, 0.8327, 0.0571], ["Ga", 0.5014, 0.3335, 0.0562], ["Ga", 0.666, 0.6646, 0.0569], ["Ga", 0.8318, 0.0004, 0.0582], ["Ga", 0.6669, 0.1669, 0.0554], ["Ga", 0.8338, 0.4988, 0.056], ["Ga", 0.0005, 0.8304, 0.0581], ["Ga", 0.0006, 0.3337, 0.0557], ["N", 0.0, 0.5, 0.0709], ["N", 0.1667, 0.8333, 0.0709], ["N", 0.0, 0.0, 0.0709], ["N", 0.1667, 0.3333, 0.0709], ["N", 0.3333, 0.6667, 0.0709], ["N", 0.3333, 0.1667, 0.0709], ["N", 0.5, 0.5, 0.0709], ["N", 0.6667, 0.8333, 0.0709], ["N", 0.5, 0.0, 0.0709], ["N", 0.6667, 0.3333, 0.0709], ["N", 0.8333, 0.6667, 0.0709], ["N", 0.8333, 0.1667, 0.0709], ["Ga", 0.0, 0.5, 0.1138], ["Ga", 0.1667, 0.8333, 0.1138], ["Ga", 0.0, 0.0, 0.1138], ["Ga", 0.1667, 0.3333, 0.1138], ["Ga", 0.3333, 0.6667, 0.1138], ["Ga", 0.3333, 0.1667, 0.1138], ["Ga", 0.5, 0.5, 0.1138], ["Ga", 0.6667, 0.8333, 0.1138], ["Ga", 0.5, 0.0, 0.1138], ["Ga", 0.6667, 0.3333, 0.1138], ["Ga", 0.8333, 0.6667, 0.1138], ["Ga", 0.8333, 0.1667, 0.1138], ["N", 0.1667, 0.6667, 0.1278], ["N", 0.3333, 1.0, 0.1278], ["N", 0.1667, 0.1667, 0.1278], ["N", 0.3333, 0.5, 0.1278], ["N", 0.5, 0.8333, 0.1278], ["N", 0.5, 0.3333, 0.1278], ["N", 0.6667, 0.6667, 0.1278], ["N", 0.8333, 1.0, 0.1278], ["N", 0.6667, 0.1667, 0.1278], ["N", 0.8333, 0.5, 0.1278], ["N", 0.0, 0.8333, 0.1278], ["N", 1.0, 0.3333, 0.1278], ["Ga", 0.1667, 0.6667, 0.1707], ["Ga", 0.3333, 1.0, 0.1707], ["Ga", 0.1667, 0.1667, 0.1707], ["Ga", 0.3333, 0.5, 0.1707], ["Ga", 0.5, 0.8333, 0.1707], ["Ga", 0.5, 0.3333, 0.1707], ["Ga", 0.6667, 0.6667, 0.1707], ["Ga", 0.8333, 1.0, 0.1707], ["Ga", 0.6667, 0.1667, 0.1707], ["Ga", 0.8333, 0.5, 0.1707], ["Ga", 0.0, 0.8333, 0.1707], ["Ga", 1.0, 0.3333, 0.1707], ["N", 0.0, 0.5, 0.1847], ["N", 0.1667, 0.8333, 0.1847], ["N", 0.0, 0.0, 0.1847], ["N", 0.1667, 0.3333, 0.1847], ["N", 0.3333, 0.6667, 0.1847], ["N", 0.3333, 0.1667, 0.1847], ["N", 0.5, 0.5, 0.1847], ["N", 0.6667, 0.8333, 0.1847], ["N", 0.5, 0.0, 0.1847], ["N", 0.6667, 0.3333, 0.1847], ["N", 0.8333, 0.6667, 0.1847], ["N", 0.8333, 0.1667, 0.1847], ["Ga", 0.0, 0.5, 0.2276], ["Ga", 0.1667, 0.8333, 0.2276], ["Ga", 0.0, 0.0, 0.2276], ["Ga", 0.1667, 0.3333, 0.2276], ["Ga", 0.3333, 0.6667, 0.2276], ["Ga", 0.3333, 0.1667, 0.2276], ["Ga", 0.5, 0.5, 0.2276], ["Ga", 0.6667, 0.8333, 0.2276], ["Ga", 0.5, 0.0, 0.2276], ["Ga", 0.6667, 0.3333, 0.2276], ["Ga", 0.8333, 0.6667, 0.2276], ["Ga", 0.8333, 0.1667, 0.2276], ["N", 0.1667, 0.6667, 0.2416], ["N", 0.3333, 1.0, 0.2416], ["N", 0.1667, 0.1667, 0.2416], ["N", 0.3333, 0.5, 0.2416], ["N", 0.5, 0.8333, 0.2416], ["N", 0.5, 0.3333, 0.2416], ["N", 0.6667, 0.6667, 0.2416], ["N", 0.8333, 1.0, 0.2416], ["N", 0.6667, 0.1667, 0.2416], ["N", 0.8333, 0.5, 0.2416], ["N", 0.0, 0.8333, 0.2416], ["N", 1.0, 0.3333, 0.2416], ["H", 0.3333, 1.0, 0.2639], ["H", 0.1667, 0.1667, 0.2639], ["H", 0.3333, 0.5, 0.2639], ["H", 0.5, 0.8333, 0.2639], ["H", 0.6667, 0.6667, 0.2639], ["H", 0.6667, 0.1667, 0.2639], ["H", 0.8333, 0.5, 0.2639], ["H", 0.0, 0.8333, 0.2639], ["H", 1.0, 0.3333, 0.2639], ["Ho", 0.8553, 0.3896, 0.7409], ["O", 0.3489, 0.1371, 0.9603], ["O", 0.6617, 0.6799, 0.7083], ["Ho", 0.6539, 0.4969, 0.6843], ["O", 0.1787, 0.8392, 0.9606], ["O", 0.339, 0.1255, 0.6551], ["O", 0.0682, 0.1423, 0.8345], ["O", 0.6736, 0.7484, 0.91], ["O", 0.8509, 0.0096, 0.7153], ["O", 0.96, 0.343, 0.8396], ["Ho", 0.9049, 0.4772, 0.8685], ["Ho", 0.9911, 0.671, 0.6849], ["O", 0.1853, 0.7098, 0.705], ["O", 0.4921, 0.9919, 0.7675], ["Ho", 0.5438, 0.71, 0.8134], ["O", 0.7058, 0.8309, 0.7753], ["Dy", 0.2417, 0.1557, 0.811], ["Dy", 0.319, 0.8052, 0.7422], ["O", 0.6665, 0.345, 0.655], ["O", 0.3159, 0.5459, 0.834], ["O", 0.6799, 0.1854, 0.7225], ["O", 0.1692, 0.3426, 0.6565], ["Dy", 0.5375, 0.2489, 0.8694], ["O", 0.2098, 0.309, 0.8957], ["Ho", 0.3217, 0.9204, 0.6765], ["Ho", 0.3196, 0.2844, 0.6756], ["O", 0.3052, 0.991, 0.7232], ["O", 0.6043, 0.5982, 0.8426], ["O", 0.7262, 0.8865, 0.8414], ["Ho", 0.6687, 0.5427, 0.9331], ["O", 0.5024, 0.8659, 0.7152], ["O", 0.4579, 0.8256, 0.8387], ["Dy", 0.7814, 0.7458, 0.8708], ["O", 0.2468, 0.9766, 0.8291], ["O", 0.2277, 0.7428, 0.7873], ["Ho", 0.168, 0.5179, 0.6829], ["O", 0.1805, 0.2191, 0.7141], ["O", 0.1842, 0.801, 0.8981], ["Ho", 0.4956, 0.1773, 0.7448], ["O", 0.5865, 0.1131, 0.8363], ["Dy", 0.3555, 0.9738, 0.9318], ["O", 0.0086, 0.033, 0.6569], ["Ho", 0.8829, 0.9819, 0.8074], ["O", 0.5103, 0.537, 0.778], ["Ho", 0.7793, 0.2634, 0.8086], ["Ho", 0.2974, 0.7181, 0.8718], ["Dy", 0.5012, 0.765, 0.9347], ["O", 0.7281, 0.4025, 0.84], ["O", 0.3365, 0.5415, 0.7135], ["Ho", 0.3363, 0.2798, 0.9311], ["O", 0.8551, 0.1439, 0.9583], ["O", 0.4219, 0.3084, 0.8354], ["Dy", 0.6427, 0.001, 0.8701], ["O", 0.681, 0.8333, 0.9633], ["O", 0.3166, 0.6413, 0.9607], ["Ho", 0.5019, 0.7123, 0.6853], ["O", 0.8331, 0.638, 0.7885], ["O", 0.32, 0.2035, 0.7661], ["O", 0.004, 0.5199, 0.6556], ["O", 0.9617, 0.4294, 0.7813], ["O", 0.9636, 0.8378, 0.843], ["Dy", 0.0408, 0.7695, 0.8076], ["Dy", 0.3969, 0.4617, 0.8679], ["Dy", 0.8083, 0.2828, 0.9333], ["O", 0.9719, 0.8301, 0.7168], ["Ho", 0.6278, 0.4631, 0.8064], ["O", 0.4695, 0.8902, 0.8997], ["O", 0.6577, 0.3178, 0.776], ["O", 0.987, 0.3646, 0.7093], ["O", 0.8248, 0.6707, 0.6564], ["O", 0.9955, 0.3977, 0.9014], ["Dy", 0.1313, 0.0266, 0.7371], ["O", 0.0463, 0.955, 0.7816], ["Dy", 0.6895, 0.9929, 0.7462], ["O", 0.4815, 0.3384, 0.7129], ["Dy", 0.9899, 0.1887, 0.6883], ["O", 0.0006, 0.4972, 0.956], ["O", 0.8178, 0.5392, 0.7181], ["Ho", 0.6798, 0.1778, 0.6745], ["O", 0.8401, 0.0639, 0.8952], ["Ho", 0.1729, 0.4656, 0.9329], ["O", 0.8455, 0.1752, 0.6539], ["O", 0.0891, 0.641, 0.843], ["Dy", 0.8425, 0.8607, 0.6805], ["Dy", 0.0152, 0.2328, 0.8726], ["O", 0.5143, 0.0021, 0.6533], ["O", 0.18, 0.3068, 0.959], ["Ho", 0.8511, 0.9511, 0.9333], ["Ho", 0.3739, 0.4103, 0.7425], ["O", 0.8485, 0.6935, 0.9604], ["O", 0.6688, 0.832, 0.6541], ["O", 0.1349, 0.8276, 0.6532], ["O", 0.6856, 0.3614, 0.9566], ["Ho", 0.1303, 0.5201, 0.8113], ["O", 0.5085, 0.9635, 0.9589], ["O", 0.3472, 0.5954, 0.9005], ["O", 0.334, 0.6902, 0.6551], ["O", 0.6931, 0.2212, 0.8925], ["Ho", 0.1419, 0.9517, 0.8751], ["Ho", 0.4124, 0.9499, 0.8114], ["O", 0.9854, 0.8924, 0.9088], ["O", 0.8376, 0.5907, 0.8981], ["O", 0.484, 0.492, 0.6568], ["O", 0.5161, 0.4043, 0.899], ["Ho", 0.787, 0.7126, 0.7484], ["Dy", 0.0124, 0.7061, 0.932], ["O", 0.8143, 0.113, 0.785], ["O", 0.3399, 0.1112, 0.8967], ["O", 0.482, 0.4799, 0.9584]]}, "structure_after_r2scan": {"lattice_angstrom": [[9.567, 5.524, 0.0], [-9.567, 5.524, 0.0], [0.0, 0.0, 45.649]], "sites_fractional": [["Ga", 0.9976, 0.5044, 0.6157], ["Ga", 0.1573, 0.8311, 0.6132], ["Ga", 0.0015, 0.0079, 0.6166], ["Ga", 0.1644, 0.3375, 0.6149], ["Ga", 0.3321, 0.6714, 0.6147], ["Ga", 0.3327, 0.1626, 0.6153], ["Ga", 0.4974, 0.5031, 0.6154], ["Ga", 0.6653, 0.8363, 0.6146], ["Ga", 0.5001, 0.9998, 0.6138], ["Ga", 0.6655, 0.339, 0.6147], ["Ga", 0.8306, 0.6701, 0.6154], ["Ga", 0.8353, 0.1692, 0.6138], ["N", 0.1643, 0.6683, 0.6002], ["N", 0.3308, 0.9973, 0.6007], ["N", 0.169, 0.1712, 0.6016], ["N", 0.3317, 0.503, 0.601], ["N", 0.4998, 0.8352, 0.6], ["N", 0.4965, 0.3341, 0.6013], ["N", 0.6639, 0.6675, 0.601], ["N", 0.8335, 0.0023, 0.6006], ["N", 0.6663, 0.1707, 0.6012], ["N", 0.8318, 0.5045, 0.6009], ["N", 0.994, 0.8379, 0.6007], ["N", 0.9997, 0.3384, 0.6007], ["Ga", 0.1664, 0.6665, 0.5578], ["Ga", 0.333, 0.9997, 0.5578], ["Ga", 0.1668, 0.1671, 0.5584], ["Ga", 0.3333, 0.5004, 0.5581], ["Ga", 0.5, 0.8333, 0.5576], ["Ga", 0.4994, 0.3335, 0.5583], ["Ga", 0.6664, 0.6666, 0.5582], ["Ga", 0.8337, 1.0, 0.558], ["Ga", 0.6668, 0.1674, 0.558], ["Ga", 0.8336, 0.501, 0.5581], ["Ga", 0.9985, 0.8341, 0.558], ["Ga", 0.0004, 0.3346, 0.558], ["N", 0.0, 0.5, 0.5437], ["N", 0.1667, 0.8333, 0.5437], ["N", 0.0, 0.0, 0.5437], ["N", 0.1667, 0.3333, 0.5437], ["N", 0.3333, 0.6667, 0.5437], ["N", 0.3333, 0.1667, 0.5437], ["N", 0.5, 0.5, 0.5437], ["N", 0.6667, 0.8333, 0.5437], ["N", 0.5, 0.0, 0.5437], ["N", 0.6667, 0.3333, 0.5437], ["N", 0.8333, 0.6667, 0.5437], ["N", 0.8333, 0.1667, 0.5437], ["Ga", 0.0, 0.5, 0.5008], ["Ga", 0.1667, 0.8333, 0.5008], ["Ga", 0.0, 0.0, 0.5008], ["Ga", 0.1667, 0.3333, 0.5008], ["Ga", 0.3333, 0.6667, 0.5008], ["Ga", 0.3333, 0.1667, 0.5008], ["Ga", 0.5, 0.5, 0.5008], ["Ga", 0.6667, 0.8333, 0.5008], ["Ga", 0.5, 0.0, 0.5008], ["Ga", 0.6667, 0.3333, 0.5008], ["Ga", 0.8333, 0.6667, 0.5008], ["Ga", 0.8333, 0.1667, 0.5008], ["N", 0.1667, 0.6667, 0.4868], ["N", 0.3333, 1.0, 0.4868], ["N", 0.1667, 0.1667, 0.4868], ["N", 0.3333, 0.5, 0.4868], ["N", 0.5, 0.8333, 0.4868], ["N", 0.5, 0.3333, 0.4868], ["N", 0.6667, 0.6667, 0.4868], ["N", 0.8333, 1.0, 0.4868], ["N", 0.6667, 0.1667, 0.4868], ["N", 0.8333, 0.5, 0.4868], ["N", 0.0, 0.8333, 0.4868], ["N", 1.0, 0.3333, 0.4868], ["Ga", 0.1667, 0.6667, 0.444], ["Ga", 0.3333, 1.0, 0.444], ["Ga", 0.1667, 0.1667, 0.444], ["Ga", 0.3333, 0.5, 0.444], ["Ga", 0.5, 0.8333, 0.444], ["Ga", 0.5, 0.3333, 0.444], ["Ga", 0.6667, 0.6667, 0.444], ["Ga", 0.8333, 1.0, 0.444], ["Ga", 0.6667, 0.1667, 0.444], ["Ga", 0.8333, 0.5, 0.444], ["Ga", 0.0, 0.8333, 0.444], ["Ga", 1.0, 0.3333, 0.444], ["N", 0.0, 0.5, 0.4299], ["N", 0.1667, 0.8333, 0.4299], ["N", 0.0, 0.0, 0.4299], ["N", 0.1667, 0.3333, 0.4299], ["N", 0.3333, 0.6667, 0.4299], ["N", 0.3333, 0.1667, 0.4299], ["N", 0.5, 0.5, 0.4299], ["N", 0.6667, 0.8333, 0.4299], ["N", 0.5, 0.0, 0.4299], ["N", 0.6667, 0.3333, 0.4299], ["N", 0.8333, 0.6667, 0.4299], ["N", 0.8333, 0.1667, 0.4299], ["Ga", 0.0, 0.5, 0.3871], ["Ga", 0.1667, 0.8333, 0.3871], ["Ga", 0.0, 0.0, 0.3871], ["Ga", 0.1667, 0.3333, 0.3871], ["Ga", 0.3333, 0.6667, 0.3871], ["Ga", 0.3333, 0.1667, 0.3871], ["Ga", 0.5, 0.5, 0.3871], ["Ga", 0.6667, 0.8333, 0.3871], ["Ga", 0.5, 0.0, 0.3871], ["Ga", 0.6667, 0.3333, 0.3871], ["Ga", 0.8333, 0.6667, 0.3871], ["Ga", 0.8333, 0.1667, 0.3871], ["N", 0.1667, 0.6667, 0.373], ["N", 0.3333, 1.0, 0.373], ["N", 0.1667, 0.1667, 0.373], ["N", 0.3333, 0.5, 0.373], ["N", 0.5, 0.8333, 0.373], ["N", 0.5, 0.3333, 0.373], ["N", 0.6667, 0.6667, 0.373], ["N", 0.8333, 1.0, 0.373], ["N", 0.6667, 0.1667, 0.373], ["N", 0.8333, 0.5, 0.373], ["N", 0.0, 0.8333, 0.373], ["N", 1.0, 0.3333, 0.373], ["H", 0.3333, 1.0, 0.3507], ["H", 0.1667, 0.1667, 0.3507], ["H", 0.3333, 0.5, 0.3507], ["H", 0.5, 0.8333, 0.3507], ["H", 0.6667, 0.6667, 0.3507], ["H", 0.6667, 0.1667, 0.3507], ["H", 0.8333, 0.5, 0.3507], ["H", 0.0, 0.8333, 0.3507], ["H", 1.0, 0.3333, 0.3507], ["Ga", 0.0009, 0.5002, 0.9974], ["Ga", 0.1727, 0.8337, 0.0003], ["Ga", 0.0033, 0.9988, 0.009], ["Ga", 0.169, 0.3299, 0.9984], ["Ga", 0.3307, 0.6625, 0.0003], ["Ga", 0.3388, 0.1608, 0.9995], ["Ga", 0.4951, 0.4952, 0.9987], ["Ga", 0.666, 0.8287, 0.0017], ["Ga", 0.5044, 0.9947, 0.9981], ["Ga", 0.6683, 0.3371, 0.9967], ["Ga", 0.8335, 0.6669, 0.0002], ["Ga", 0.8372, 0.163, 0.9978], ["N", 0.1647, 0.6637, 0.0139], ["N", 0.3395, 0.9973, 0.0144], ["N", 0.1722, 0.1657, 0.014], ["N", 0.3317, 0.4959, 0.0141], ["N", 0.4992, 0.8287, 0.0146], ["N", 0.5016, 0.3315, 0.0132], ["N", 0.6644, 0.6604, 0.0142], ["N", 0.8352, 0.9988, 0.0149], ["N", 0.6704, 0.1678, 0.0115], ["N", 0.8355, 0.5001, 0.0131], ["N", 0.0031, 0.8314, 0.0148], ["N", 0.0022, 0.3324, 0.0124], ["Ga", 0.166, 0.6654, 0.0565], ["Ga", 0.3348, 0.9998, 0.0566], ["Ga", 0.1702, 0.1697, 0.0575], ["Ga", 0.3337, 0.4999, 0.0565], ["Ga", 0.4989, 0.8329, 0.0568], ["Ga", 0.5013, 0.3338, 0.056], ["Ga", 0.6657, 0.6649, 0.0567], ["Ga", 0.8315, 0.0005, 0.0579], ["Ga", 0.6667, 0.1673, 0.0552], ["Ga", 0.8336, 0.499, 0.0559], ["Ga", 0.0003, 0.8306, 0.0579], ["Ga", 0.0004, 0.3339, 0.0556], ["N", 0.0, 0.5, 0.0709], ["N", 0.1667, 0.8333, 0.0709], ["N", 0.0, 0.0, 0.0709], ["N", 0.1667, 0.3333, 0.0709], ["N", 0.3333, 0.6667, 0.0709], ["N", 0.3333, 0.1667, 0.0709], ["N", 0.5, 0.5, 0.0709], ["N", 0.6667, 0.8333, 0.0709], ["N", 0.5, 0.0, 0.0709], ["N", 0.6667, 0.3333, 0.0709], ["N", 0.8333, 0.6667, 0.0709], ["N", 0.8333, 0.1667, 0.0709], ["Ga", 0.0, 0.5, 0.1138], ["Ga", 0.1667, 0.8333, 0.1138], ["Ga", 0.0, 0.0, 0.1138], ["Ga", 0.1667, 0.3333, 0.1138], ["Ga", 0.3333, 0.6667, 0.1138], ["Ga", 0.3333, 0.1667, 0.1138], ["Ga", 0.5, 0.5, 0.1138], ["Ga", 0.6667, 0.8333, 0.1138], ["Ga", 0.5, 0.0, 0.1138], ["Ga", 0.6667, 0.3333, 0.1138], ["Ga", 0.8333, 0.6667, 0.1138], ["Ga", 0.8333, 0.1667, 0.1138], ["N", 0.1667, 0.6667, 0.1278], ["N", 0.3333, 1.0, 0.1278], ["N", 0.1667, 0.1667, 0.1278], ["N", 0.3333, 0.5, 0.1278], ["N", 0.5, 0.8333, 0.1278], ["N", 0.5, 0.3333, 0.1278], ["N", 0.6667, 0.6667, 0.1278], ["N", 0.8333, 1.0, 0.1278], ["N", 0.6667, 0.1667, 0.1278], ["N", 0.8333, 0.5, 0.1278], ["N", 0.0, 0.8333, 0.1278], ["N", 1.0, 0.3333, 0.1278], ["Ga", 0.1667, 0.6667, 0.1707], ["Ga", 0.3333, 1.0, 0.1707], ["Ga", 0.1667, 0.1667, 0.1707], ["Ga", 0.3333, 0.5, 0.1707], ["Ga", 0.5, 0.8333, 0.1707], ["Ga", 0.5, 0.3333, 0.1707], ["Ga", 0.6667, 0.6667, 0.1707], ["Ga", 0.8333, 1.0, 0.1707], ["Ga", 0.6667, 0.1667, 0.1707], ["Ga", 0.8333, 0.5, 0.1707], ["Ga", 0.0, 0.8333, 0.1707], ["Ga", 1.0, 0.3333, 0.1707], ["N", 0.0, 0.5, 0.1847], ["N", 0.1667, 0.8333, 0.1847], ["N", 0.0, 0.0, 0.1847], ["N", 0.1667, 0.3333, 0.1847], ["N", 0.3333, 0.6667, 0.1847], ["N", 0.3333, 0.1667, 0.1847], ["N", 0.5, 0.5, 0.1847], ["N", 0.6667, 0.8333, 0.1847], ["N", 0.5, 0.0, 0.1847], ["N", 0.6667, 0.3333, 0.1847], ["N", 0.8333, 0.6667, 0.1847], ["N", 0.8333, 0.1667, 0.1847], ["Ga", 0.0, 0.5, 0.2276], ["Ga", 0.1667, 0.8333, 0.2276], ["Ga", 0.0, 0.0, 0.2276], ["Ga", 0.1667, 0.3333, 0.2276], ["Ga", 0.3333, 0.6667, 0.2276], ["Ga", 0.3333, 0.1667, 0.2276], ["Ga", 0.5, 0.5, 0.2276], ["Ga", 0.6667, 0.8333, 0.2276], ["Ga", 0.5, 0.0, 0.2276], ["Ga", 0.6667, 0.3333, 0.2276], ["Ga", 0.8333, 0.6667, 0.2276], ["Ga", 0.8333, 0.1667, 0.2276], ["N", 0.1667, 0.6667, 0.2416], ["N", 0.3333, 1.0, 0.2416], ["N", 0.1667, 0.1667, 0.2416], ["N", 0.3333, 0.5, 0.2416], ["N", 0.5, 0.8333, 0.2416], ["N", 0.5, 0.3333, 0.2416], ["N", 0.6667, 0.6667, 0.2416], ["N", 0.8333, 1.0, 0.2416], ["N", 0.6667, 0.1667, 0.2416], ["N", 0.8333, 0.5, 0.2416], ["N", 0.0, 0.8333, 0.2416], ["N", 1.0, 0.3333, 0.2416], ["H", 0.3333, 1.0, 0.2639], ["H", 0.1667, 0.1667, 0.2639], ["H", 0.3333, 0.5, 0.2639], ["H", 0.5, 0.8333, 0.2639], ["H", 0.6667, 0.6667, 0.2639], ["H", 0.6667, 0.1667, 0.2639], ["H", 0.8333, 0.5, 0.2639], ["H", 0.0, 0.8333, 0.2639], ["H", 1.0, 0.3333, 0.2639], ["Ho", 0.8515, 0.392, 0.7403], ["O", 0.3417, 0.1425, 0.9597], ["O", 0.6603, 0.6808, 0.7085], ["Ho", 0.6543, 0.4996, 0.6848], ["O", 0.175, 0.8414, 0.9605], ["O", 0.3318, 0.1416, 0.6562], ["O", 0.0612, 0.1528, 0.834], ["O", 0.6727, 0.759, 0.9094], ["O", 0.843, 0.0117, 0.7153], ["O", 0.9546, 0.3536, 0.8392], ["Ho", 0.8933, 0.4783, 0.8688], ["Ho", 0.9914, 0.676, 0.6853], ["O", 0.1885, 0.7172, 0.7044], ["O", 0.4869, 0.0027, 0.7679], ["Ho", 0.5379, 0.7188, 0.8128], ["O", 0.7055, 0.8384, 0.7757], ["Dy", 0.2348, 0.1615, 0.8116], ["Dy", 0.3137, 0.8188, 0.7428], ["O", 0.6647, 0.3454, 0.6556], ["O", 0.3095, 0.5582, 0.8339], ["O", 0.6743, 0.1884, 0.7227], ["O", 0.1621, 0.3447, 0.6562], ["Dy", 0.533, 0.2585, 0.8688], ["O", 0.2058, 0.3182, 0.8957], ["Ho", 0.3123, 0.9476, 0.6765], ["Ho", 0.3198, 0.3082, 0.6772], ["O", 0.3036, 0.0015, 0.7235], ["O", 0.5957, 0.6054, 0.8416], ["O", 0.7193, 0.8912, 0.8411], ["Ho", 0.6653, 0.5494, 0.9326], ["O", 0.4966, 0.8466, 0.7205], ["O", 0.4538, 0.8365, 0.8384], ["Dy", 0.7718, 0.7465, 0.8696], ["O", 0.2426, 0.9851, 0.8302], ["O", 0.222, 0.7532, 0.7881], ["Ho", 0.1649, 0.523, 0.6824], ["O", 0.175, 0.221, 0.7148], ["O", 0.1819, 0.8106, 0.8979], ["Ho", 0.4952, 0.1874, 0.7454], ["O", 0.5817, 0.1235, 0.8358], ["Dy", 0.3489, 0.9803, 0.9318], ["O", 0.0011, 0.0329, 0.6568], ["Ho", 0.8772, 0.9895, 0.8077], ["O", 0.4976, 0.5436, 0.7786], ["Ho", 0.7758, 0.2757, 0.8083], ["Ho", 0.2933, 0.7276, 0.8713], ["Dy", 0.4982, 0.7761, 0.9339], ["O", 0.7217, 0.4133, 0.8392], ["O", 0.3341, 0.5141, 0.7073], ["Ho", 0.3342, 0.2879, 0.9305], ["O", 0.8509, 0.1472, 0.9577], ["O", 0.4163, 0.3171, 0.8353], ["Dy", 0.6386, 0.0099, 0.8687], ["O", 0.6773, 0.8362, 0.9626], ["O", 0.3168, 0.6464, 0.9603], ["Ho", 0.4972, 0.7111, 0.686], ["O", 0.825, 0.6476, 0.7891], ["O", 0.3174, 0.2083, 0.7666], ["O", 0.0024, 0.526, 0.6555], ["O", 0.9572, 0.4375, 0.781], ["O", 0.9603, 0.8507, 0.8439], ["Dy", 0.0339, 0.778, 0.8084], ["Dy", 0.3893, 0.4685, 0.8671], ["Dy", 0.8107, 0.2922, 0.933], ["O", 0.9713, 0.8358, 0.7172], ["Ho", 0.6211, 0.4719, 0.8057], ["O", 0.4663, 0.9015, 0.8987], ["O", 0.6554, 0.3286, 0.7757], ["O", 0.9841, 0.3691, 0.7092], ["O", 0.8237, 0.673, 0.6569], ["O", 0.9965, 0.4103, 0.9012], ["Dy", 0.1287, 0.0333, 0.7379], ["O", 0.0428, 0.9639, 0.7825], ["Dy", 0.6841, 0.9964, 0.7471], ["O", 0.482, 0.3462, 0.7142], ["Dy", 0.9862, 0.1912, 0.6884], ["O", 0.9996, 0.4996, 0.956], ["O", 0.8196, 0.5441, 0.7181], ["Ho", 0.6762, 0.1791, 0.675], ["O", 0.8346, 0.0739, 0.8948], ["Ho", 0.1728, 0.4734, 0.9323], ["O", 0.8395, 0.1765, 0.6541], ["O", 0.0799, 0.6478, 0.8435], ["Dy", 0.8372, 0.8623, 0.6807], ["Dy", 0.0106, 0.2436, 0.8724], ["O", 0.5037, 0.0051, 0.6548], ["O", 0.1787, 0.3145, 0.9583], ["Ho", 0.8448, 0.9569, 0.9319], ["Ho", 0.3691, 0.4105, 0.7432], ["O", 0.8439, 0.692, 0.9604], ["O", 0.6623, 0.8333, 0.6547], ["O", 0.1319, 0.8321, 0.6531], ["O", 0.6847, 0.3672, 0.956], ["Ho", 0.1231, 0.5317, 0.8118], ["O", 0.5036, 0.9684, 0.9584], ["O", 0.3431, 0.6061, 0.8998], ["O", 0.3336, 0.68, 0.6547], ["O", 0.7038, 0.2468, 0.8905], ["Ho", 0.1378, 0.9584, 0.8761], ["Ho", 0.407, 0.9603, 0.8116], ["O", 0.9884, 0.903, 0.9109], ["O", 0.8326, 0.5998, 0.8975], ["O", 0.4904, 0.4985, 0.6565], ["O", 0.5122, 0.4147, 0.8984], ["Ho", 0.7872, 0.7231, 0.7481], ["Dy", 0.0082, 0.7108, 0.9315], ["O", 0.8065, 0.1192, 0.7864], ["O", 0.3367, 0.1205, 0.8966], ["O", 0.4797, 0.4805, 0.9582]]}, "definitions": "The barrier for holes is the channel's valence edge less the insulator's, and that for electrons is the insulator's conduction edge less the channel's. By our own rule, the glass's valence edge passes over one filled level for every 20 anions, which in oxides usually puts it 0.2 to 0.7 eV under the highest, and with nitrogen can put it further. Its conduction edge passes over up to as many empty levels that are spread over fewer than ten atoms.", "run_times": ["r²SCAN and HSE06 on the channel's crystal in our DFT code (4 atoms): 11 s on 16 vCPUs (Intel Xeon).", "melt, quench and vibrations of the glass with PET-MAD, 6 runs (100 atoms): 1,720 to 2,027 s each on 4 vCPUs (AMD EPYC).", "r²SCAN relaxation of the glass in our DFT code, 6 runs (100 atoms): 150 to 408 s each on 16 vCPUs (Intel Xeon).", "levels of the glass in our DFT code, once with HSE06 and twice with dielectric-dependent PBE0, 6 runs (100 atoms): 287 to 446 s each on 16 vCPUs (Intel Xeon).", "melt and quench of the insulator on the channel with PET-MAD, 10 runs (277 atoms): 789 to 1,380 s each on 16 vCPUs (AMD EPYC, Intel Xeon).", "r²SCAN relaxation of the stack in our DFT code, 10 runs (367 atoms): 320 to 744 s each on 16 vCPUs (AMD EPYC, Intel Xeon)."]}